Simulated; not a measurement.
{"formula": "Li3TlPa2Se6", "space_group": "C2/m", "property": "electric field gradients and quadrupole couplings", "method": {"name": "r²SCAN+rVV10", "program": "dft", "known_error": "In our tests on 74 crystals, none a known magnet or with a U, 83 quadrupole couplings lay typically 10% from the measured ones, but small ones can be far off, and in four salts with nearly degenerate d orbitals Fe's Mössbauer splittings were mostly 1.6 to 3 times too large."}, "notes": ["The gradients are for atoms at rest. Vzz is the tensor's principal value of largest size. A coupling is the size of eQVzz/h, for the isotope's tabulated quadrupole moment Q (Stone, IAEA, INDC(NDS)-0833, 2021). A site's number counts its element's sites in the structure's order.", "Spin–orbit coupling is left out, which can move the gradients at and beside Tl and Pa. In our tests it moved some heavy elements' by next to nothing, and Bi's in Bi₂Se₃ by over half.", "We haven't compared a gradient at Tl with measurement, so the known error doesn't cover it.", "The gradients are those of the magnetic state, whose order, uneven filling of the orbitals or slight distortion can give a site a gradient or an asymmetry that the structure's symmetry forbids. Where it makes a site's atoms differ, the largest is given. An NQR line leaves out the hyperfine field of that order, which would split it.", "The remaining notes are on the crystal's structure and ground state.", "Few compounds of Pa have been made, so a missing competing phase is likelier than usual.", "A partly filled 5f shell has several states in r²SCAN, and a calculation can end in one that is up to 0.1 eV per atom above the lowest, with another gap and another ranking of the magnetic orders.", "r²SCAN puts the filled 5f levels of protactinium too high and the empty ones too low, so the real gap may be much wider than r²SCAN's.", "With spin–orbit coupling a gap in r²SCAN+rVV10 is usually too narrow, so it needn't be nearer the real one than the gap without.", "r²SCAN+rVV10 can choose the wrong magnetic order, or give one to a crystal that really has none."], "caution": "Some of these results are doubtful; see the notes after them.", "values": {"sites": {"Li1": {"Vzz_1e21_V_per_m2": 0.074, "asymmetry": 0.22, "Vzz_axis": "towards a neighbouring Se", "isotope": "7Li", "quadrupole_coupling_size_MHz": 0.072, "highest_NQR_line_MHz": 0.036}, "Li2": {"Vzz_1e21_V_per_m2": -0.166, "asymmetry": 0.13, "Vzz_axis": "towards a neighbouring Se", "isotope": "7Li", "quadrupole_coupling_size_MHz": 0.161, "highest_NQR_line_MHz": 0.081}, "Tl": {"Vzz_1e21_V_per_m2": 6.32, "asymmetry": 0.94}, "Pa": {"Vzz_1e21_V_per_m2": null}, "Se1": {"Vzz_1e21_V_per_m2": -2.18, "asymmetry": 0.14}, "Se2": {"Vzz_1e21_V_per_m2": 4.98, "asymmetry": 0.35}, "Se3": {"Vzz_1e21_V_per_m2": -6.33, "asymmetry": 0.35}}}, "structure": {"cell": {"a": 17.077, "b": 4.197, "c": 8.738, "beta": 98.75}, "sites": [["Li", "2a", 0, 0, 0], ["Li", "4i", 0.3453, 0, 0.7191], ["Tl", "2c", 0, 0, 0.5], ["Pa", "4i", 0.3377, 0, 0.1696], ["Se", "4i", 0.1649, 0, 0.0694], ["Se", "4i", 0.1874, 0, 0.6245], ["Se", "4i", 0.4988, 0, 0.2184]], "relaxed_in": "r²SCAN+rVV10", "starting_structure": "a calculated one from the Alexandria database"}, "ground_state": {"method": "r²SCAN+rVV10", "program": "dft", "energy_above_hull_meV_per_atom": 74, "magnetic_order": "antiferromagnetic"}, "notes_on_the_results": {"notes": ["In 10²¹ V/m², Vzz comes out as +10.9 (asymmetry 0.54) at Pa. That isn't given as a value, since the f shell may be partly filled, and this calculation can't be relied on for which of its orbitals are filled.", "Where the asymmetry is near 1, Vzz's sign and axis say little.", "The remaining notes are on the crystal's structure and ground state.", "The ground state's moments on protactinium are the spins alone, without the orbital moments that spin–orbit coupling brings. The real moments on protactinium, and their order, may be quite different, or they may vanish.", "The ground state's band edges weren't searched for again with spin–orbit coupling, so its gap with that may be too wide."]}, "run_times": {"this_property": ["r²SCAN+rVV10 single point with electric field gradients (24 atoms, 80 k-points, spin-polarised): 3.7 min on 16 vCPUs (Intel Xeon)."]}}